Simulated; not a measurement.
{"formula": "RbCu4Se3", "space_group": "P4/mmm", "property": "electric field gradients and quadrupole couplings", "method": {"name": "r²SCAN", "program": "dft", "known_error": "In our tests on 74 crystals, 83 quadrupole couplings of various elements lay typically 10% from the measured ones, and within 25% four times in five, though small ones can be far off."}, "notes": ["The gradients are for atoms at rest. Vzz is the tensor's principal value of largest size. A coupling is the size of eQVzz/h, for the isotope's tabulated quadrupole moment Q (Stone, IAEA, INDC(NDS)-0833, 2021). A site's number counts its element's sites in the structure's order."], "caution": "Some of these results are doubtful; see the notes after them.", "structure": {"cell": {"a": 4.012, "c": 10.004}, "sites": [["Rb", "1a", 0, 0, 0], ["Cu", "4i", 0, 0.5, 0.3439], ["Se", "1b", 0, 0, 0.5], ["Se", "2h", 0.5, 0.5, 0.2096]], "relaxed_in": "r²SCAN", "starting_structure": "a calculated one from the Materials Project"}, "values": {"sites": {"Rb": {"Vzz_1e21_V_per_m2": -2.27, "asymmetry": 0.0, "isotope": "87Rb", "quadrupole_coupling_size_MHz": 7.33, "highest_NQR_line_MHz": 3.66}, "Cu": {"Vzz_1e21_V_per_m2": -3.41, "asymmetry": 0.16, "Vzz_axis": "at right angles to c", "isotope": "63Cu", "quadrupole_coupling_size_MHz": 18.2, "highest_NQR_line_MHz": 9.12}, "Se1": {"Vzz_1e21_V_per_m2": -3.38, "asymmetry": 0.0}, "Se2": {"Vzz_1e21_V_per_m2": -1.56, "asymmetry": 0.0}}}, "ground_state": {"method": "r²SCAN", "program": "dft", "energy_above_hull_meV_per_atom": 12, "magnetic_order": "none"}, "notes_on_the_results": {"notes": ["By Löwdin's projections, Cu's d orbitals hold 9.80 electrons, and dxy + dx²−y² − (dxz + dyz)/2 − dz² is 0.00, with z along the axis of Vzz. These counts move charge from anions to cations, so they compare only between sites with like neighbours, and to about 0.03 electron. A positive imbalance makes Vzz more positive, but uneven p orbitals, which aren't counted, often outweigh it.", "At Rb, Se1 and Se2, a coarser mesh of k-points may change the gradient by up to a quarter, or by 0.04 × 10²¹ V/m² where it is small."]}, "run_times": {"this_property": ["r²SCAN single point with electric field gradients (8 atoms, 2,400 k-points): 17 s on 16 vCPUs (AMD EPYC).", "r²SCAN single point with electric field gradients (8 atoms, 1,152 k-points): 53 s on 4 vCPUs (Intel Xeon).", "r²SCAN single point (8 atoms, 576 k-points): 21 s on 4 vCPUs (Intel Xeon).", "Together these used 9.5 vCPU-minutes."]}}